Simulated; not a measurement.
{"formula": "VRhSn", "space_group": "F-43m", "property": "elastic stiffness", "method": {"name": "r²SCAN, from the stresses under strains of about 1% with the atoms relaxed, at 0 K", "program": "dft", "known_error": "In our tests of r²SCAN on semiconductors and insulators without moments, the bulk modulus was typically 6% from the measured one (167 crystals), and the shear modulus 4%, mostly too high (57)."}, "notes": ["The constants are the independent ones, in Voigt's notation.", "The first three moduli are a polycrystal's, as Hill's means of Reuss's and Voigt's bounds, and they give the sound speeds and the Debye temperature. The hydrostatic bulk modulus is a single crystal's, in the limit of zero pressure. The minimum conductivity is Cahill's estimate of what vibrations alone would carry in the same solid fully disordered, at high temperature, and isn't the crystal's.", "An elastically stable crystal can still have unstable vibrations.", "The values leave out spin–orbit coupling.", "The remaining notes are on the crystal's structure and ground state.", "In an intermetallic compound, boride, carbide or silicide of a transition metal, the gap in r²SCAN can be too wide as well as too narrow."], "values": {"bulk_modulus_GPa": 162, "shear_modulus_GPa": 51.0, "young_modulus_GPa": 138, "poisson_ratio": 0.36, "elastically_stable": true, "elastic_constants_GPa": {"C11": 231, "C12": 128, "C44": 50.7}, "density_g_per_cm3": 8.32, "hydrostatic_bulk_modulus_GPa": 162, "bulk_modulus_bounds_GPa": [162, 162], "shear_modulus_bounds_GPa": [51.0, 51.0], "universal_anisotropy_index": 0.0, "bulk_over_shear_modulus": 3.18, "young_moduli_along_x_y_z_GPa": [139, 139, 139], "linear_compressibilities_along_x_y_z_per_TPa": [2.05, 2.05, 2.05], "longitudinal_sound_speed_km_per_s": 5.26, "transverse_sound_speed_km_per_s": 2.48, "mean_sound_speed_km_per_s": 2.79, "debye_temperature_K": 316, "minimum_lattice_thermal_conductivity_W_per_m_K": 0.82}, "structure": {"cell": {"a": 6.015}, "sites": [["V", "4a", 0, 0, 0], ["Rh", "4c", 0.25, 0.25, 0.25], ["Sn", "4b", 0.5, 0.5, 0.5]], "relaxed_in": "r²SCAN", "starting_structure": "a calculated one from the Open Quantum Materials Database"}, "ground_state": {"method": "r²SCAN", "program": "dft", "energy_above_hull_meV_per_atom": 69, "magnetic_order": "none"}, "run_times": {"this_property": ["r²SCAN relaxation in a fixed cell for the elastic constants, 2 runs (3 atoms, 1,024 k-points, 3 steps): 11 to 12 s each on 4 vCPUs (AMD EPYC)."]}}